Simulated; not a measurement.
{"formula": "Ca3Al3NbSi2O14", "space_group": "P321", "property": "point defect", "of": {"defect": "F on O's site", "site": ["O", "2d", "1/3", "2/3", 0.7812]}, "method": {"name": "HSE06 supercell at one k-point, with the atoms held where r²SCAN left them after a search in PBEsol, and corrected for its size", "program": "VASP 6.6.1, with our DFT code for the band gap and the permittivities, and pydefect 0.10.1 for the correction"}, "notes": ["Only the nearest neighbours are listed, so longer bonds may be left out.", "In such a compound of Nb, HSE06's gap may be too wide as well as too narrow, and the levels' depths err with it.", "The remaining notes are on the crystal's structure and ground state.", "In a wide-gap oxide of Ti, V, Nb, Ta, Mo or W, the gap in r²SCAN is typically 0 to 15% below the measured edge of absorption, by our tests."], "structure": {"cell": {"a": 8.011, "c": 4.911}, "sites": [["Ca", "3e", 0.4232, 0, 0], ["Al", "3f", 0.7435, 0, 0.5], ["Nb", "1a", 0, 0, 0], ["Si", "2d", "1/3", "2/3", 0.4558], ["O", "2d", "1/3", "2/3", 0.7812], ["O", "6g", 0.0905, 0.2269, 0.7579], ["O", "6g", 0.155, 0.6835, 0.3197]], "relaxed_in": "r²SCAN", "starting_structure": "a calculated one from the Materials Cloud three-dimensional crystals database, as copied in the data set Massive Atomic Diversity"}, "values": {"host_band_gap_eV": 5.59, "stable_charges": [1, 0], "further_charges_may_be_stable": true, "transition_levels": [{"charges": "+1/0", "above_valence_band_eV": 4.74, "below_conduction_band_eV": 0.85}]}, "ground_state": {"method": "r²SCAN", "program": "our DFT code", "energy_above_hull_meV_per_atom": 17, "magnetic_order": "none"}, "notes_on_the_results": {"notes": ["Charges from +1 to −1 were calculated, in a supercell of 69 atoms whose images lie 9.4 Å apart. There, at one mean-value k-point, away from Γ, VASP relaxed 13 defect structures with PBEsol, and then, with r²SCAN, the best at each charge that the defect held. A relaxation stops, often at its first step in the second functional, once it is predicted to gain under 4 meV more in the first or 8 meV in the second, and that gain is counted. One that runs out of steps may have up to 50 meV left. The size correction (after Kumagai and Oba) uses a static permittivity of 14.0 to 17.0 by axis. Of three sites it is on the one that is lowest at a charge of +1, by 0.14 and 0.72 eV in PBEsol. Its other charges were started only there, and on another site its levels may differ.", "VASP then ran HSE06 on two of the defect's structures and on the perfect cell, with the atoms held. Those are the states that were stable in r²SCAN or might become so, and the hybrid hasn't tested any other charge. The valence-band top is the perfect cell's highest level, moved by r²SCAN's step from its k-point to the true top, and the gap of 5.6 eV is HSE06's by our DFT code.", "As the Fermi level rises through the gap, the defect's charge goes from +1 to 0. (+1/0) lies 4.74 eV above the valence-band top and 0.85 eV below the conduction-band bottom. No negative state was found to be stable in the gap (but no starting structure put a second electron into the first one's distortion).", "Counting from the valence-band top, the study from r²SCAN's energies, in the same gap, has (+1/0) at 4.35 eV. That study's energy at a charge of 0 isn't plain r²SCAN's, whose self-interaction tends to spread a carrier. The trapped electron's energy is taken from its orbital, as calculated in the same structure without that carrier.", "At a charge of +1, it has 1 Si at 1.64 Å, where O had 1 Si at 1.60 Å. At a charge of 0, with one unpaired electron and 90% of the atoms' spin on one Nb, it has 1 Si at 1.65 Å, where O had 1 Si at 1.60 Å.", "With self-interaction taken out, the study in r²SCAN traps an electron 1.24 eV from the conduction-band bottom, at a charge of 0. Methods can differ by half an eV or more on such a carrier, even on one structure."], "on_the_method": {"known_error": "Twenty donors' levels were 0.13 eV from measured ones on average, but the eight deeper than 0.1 eV were 0.3 off and the worst 1.2."}}, "run_times": {"this_property": ["Our DFT code, r²SCAN single point (23 atoms, 36 k-points): 12 s on 4 vCPUs (AMD EPYC).", "Our DFT code, HSE06 single point with band energies (23 atoms, 36 k-points, bands at 5 k-points): 79 s on 16 vCPUs (AMD EPYC).", "Our DFT code, r²SCAN single point with band energies (23 atoms, 72 k-points, bands at 4 k-points): 16 s on 4 vCPUs (AMD EPYC).", "Our DFT code, r²SCAN DFPT Γ-point phonons, permittivity and Born charges with their ground state (23 atoms, 36 k-points, further k-points of its own for the field's response): 42 s on 16 vCPUs (AMD EPYC).", "pydefect, finite-size charge corrections, 16 runs: 2 to 4 s each on 4 vCPUs, summing to 49 s.", "Its runs, timed or not, include those on the perfect crystal, and the semilocal search for the defect's structures."]}}